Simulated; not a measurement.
{"subject": "SnO₂ with Sb on 6.25% of the Sn sites (1.7×10²¹ cm⁻³)", "series": ["Dopants on 6.25% of the Sn sites of SnO₂ (1.7×10²¹ cm⁻³)", "Sb on Sn in SnO₂"], "host": {"name": "SnO₂", "space_group": "P4_2/mnm", "conventional_vectors_ang": {"a": [4.759, 0.0, 0.0], "b": [0.0, 4.759, 0.0], "c": [0.0, 0.0, 3.201]}, "about": "Its lattice was relaxed beforehand in our DFT code, with r²SCAN.", "conduction_edge_at": "Γ", "valence_edge_at": "Γ"}, "cell": {"about": "One neutral dopant in a periodic cell with the undoped lattice, so the dopants form an ordered array, all of them substitutional, with no pairs, clusters or compensating defects. It doesn't show whether so much can be dissolved, or how much of it would be active in a real sample. In particular, one neutral dopant can't form a negative DX centre by taking another's electron.", "formula": "Sn15O32Sb", "nearest_dopants_apart_ang": 9.3, "vectors_ang": [[4.759, 4.759, 6.402], [-4.759, 4.759, -6.402], [-4.759, -4.759, 6.402]]}, "structure": {"method": "r²SCAN in VASP 6.6.1 (our patched build), on a k-mesh of 3×3×3, through Γ, with our own optimiser. PBEsol first relaxed 6 starts with no symmetry in a cell of 72 atoms: the dopant on its site, with its neighbours moved out or in, with a bond broken in either of two ways, and shaken. r²SCAN then relaxed the lowest few there, each with the symmetry that it nearly had, and the best once more with no symmetry and a bond stretched. The lowest, and up to three others that might be lower at this concentration, were then relaxed in this cell. A form with less symmetry is taken only if it's lower by about 0.03 eV. In r²SCAN, a dopant whose valence differs from the replaced atom's began with a moment, and unless one is given lost it, or was lower without it. A hybrid's own relaxation, which wasn't run, might trap a carrier that this leaves free.", "site": "Sn site, beside 6 O", "point_group": "mmm", "keeps_the_site's_symmetry": true, "dopant's_move_ang": 0.0, "bonds_ang": ["O 2.008", "O 2.008", "O 2.016", "O 2.016", "O 2.016", "O 2.016"], "the_replaced_atom's_bonds_ang": ["O 2.058", "O 2.058", "O 2.067", "O 2.067", "O 2.067", "O 2.067"], "atoms_near_the_dopant_ang": ["Sb 0.000 0.000 0.000", "O 1.420 1.420 0.000", "O -1.420 -1.420 0.000", "O -0.911 0.911 1.550", "O 0.911 -0.911 -1.550", "O 0.911 -0.911 1.550", "O -0.911 0.911 -1.550", "Sn 0.000 0.000 3.207", "Sn 0.000 0.000 -3.207", "O -3.308 1.458 0.000", "O -1.457 3.308 0.000", "O 1.458 -3.308 0.000", "O 3.308 -1.457 0.000", "Sn 2.385 2.385 1.607", "Sn -2.385 -2.385 -1.607", "Sn -2.385 -2.385 1.607", "Sn 2.385 2.385 -1.607", "Sn -2.391 2.391 1.596", "Sn 2.391 -2.391 -1.596", "Sn 2.391 -2.391 1.596", "Sn -2.391 2.391 -1.596", "O 1.449 1.449 3.191", "O -1.449 -1.449 -3.191", "O 1.449 1.449 -3.191", "O -1.449 -1.449 3.191"]}, "lattice_strain": {"method": "r²SCAN in VASP 6.6.1 (our patched build): the doped cell's stress, less the undoped cell's and corrected for the plane waves' cutoff and the forces left on its atoms, over the host's stiffness. This is the strain that would free the cell, to first order, averaged over the dopant's orientations. It includes the free carriers' own effect. The bands below are at the undoped lattice, and the gap's further change is the undoped host's under this strain, in r²SCAN.", "known_error": "Against measured lattices, for 17 dopants in Si, Ge, diamond, GaAs, GaSb and two oxides, the median error in the strain over the dopants' density was 0.25 Å³, or 9%, with every sign right, which passed our check. In those oxides, Nb's in SrTiO₃ was 1% too large, and Sn's in In₂O₃ 37% too small. It has no layered host.", "mean_linear_strain_percent": 0.269, "by_axis_percent": {"across c": 0.237, "along c": 0.333}, "linear_strain_over_the_dopants'_density_ang3": 1.56, "gap's_further_change_eV": -0.096}, "bands": {"method": "Each method is a self-consistent run in VASP 6.6.1 (our patched build) on the structure above, with a Gaussian smearing of 0.08 eV and no spin–orbit coupling. Our own script unfolds its orbitals by projecting them on the host's Bloch states. A doped cell's band edge is where most of the weight of the host's edge state has gone, so the dopant's own states may lie in the gap beyond it. Where the dopant splits degenerate states, an edge or valley is the mean of those that fold onto one k-point of the cell. Changes are from the same cell with no dopant, and an edge's own shift is against the mean potential at the cores of the host's atoms beyond the dopant's neighbours. A share on an atom is that of the weight within all the atoms' spheres. Carriers count as free where over half of their orbital (or 35%, if that gives a whole number of them) lies on the host's few states nearest the edge, or nearly all on its nearest dozen, and the edge itself holds some. Two filled orbitals that share one such state evenly count as one. The plane waves reach 430 eV, with the PAW files O_GW, Sb_GW and Sn_d. The undoped host's Fermi surface for that many carriers comes from fine k-meshes of its primitive cell, in the same method, at 0 K, and gives the rigid bands' values. The unfolded band's shift and slope at one pair of k-points then give the values with the dopant, and those with the same carriers in a uniform background in its place. Those points lie away from the array's Bragg planes, on HSE06's surface for the nearest of 0.5, 1, 2 or 3 carriers in the cell. An ordered array also slows an orbital just by mixing in the host's states that it folds nearby, as a random alloy wouldn't. So the slope is divided by that which the same mixture of up to 14 of the nearest would have in the rigid bands. The Fermi level and the edges keep the array's repulsion between those states, except among nearly level ones, whose mean is taken. The optical mass is ne²/ε₀ωp², with ωp unscreened, so a measured plasma edge lies lower by about √ε∞. It has no enhancement by phonons. None of these functionals has the carriers' dynamical screening, which narrows a real doped crystal's gap, and only the hybrid has part of their exchange. The absorption edge is the lowest vertical transition that the carriers don't block, whether or not it's allowed, with no excitons or band tails. The band that holds no carriers is taken to shift as its edge does. The array folds host states near the conduction edge onto each other, and the dopant's self-consistent potential mixes them. The scattering potential is the root-mean-square matrix element between those that first become nearly level, about 1.90 eV from the edge and 0.82 Å⁻¹ apart, times the cell's volume. Where a second band is nearly level at the same wavevector, the mean includes the element with it too, which may be zero by symmetry. In the Born approximation the rate of scattering between them goes as its square. It isn't a mobility, and says nothing of scattering between other states. It's left out where the dopant mixes them strongly with further levels.", "known_error": "The masses missed our check against measured plasma energies: for 10 pairs of host and dopant, HSE06's median error was 32%, and the meta-GGAs' 19 to 34%. In HSE06, Mo in In₂O₃ got no mass, and counts as a miss. P in Ge was within 1%, Sn in In₂O₃ about 10% too light, C in GaAs 45% too heavy, and Nb in SrTiO₃ 65% too light. Two labs' masses for Al in ZnO themselves differ by a factor of 1.8. The rise of the absorption edge, or of the Fermi level over the valence edge, missed our check: for 10 donors in oxides and GaN, HSE06's was always above the measured one, by a median of 0.24 eV, or 82%, and the meta-GGAs' by 0.23 to 0.29 eV. It had the right order in 39 of the 41 pairs of one lab's samples that differ by over 0.05 eV. The gap's narrowing by carriers missed our check: for Si in β-Ga₂O₃ and Zn in GaAs, HSE06 gave only about 12% of that inferred from measurements, and the meta-GGAs about 5%. In our tests on F in ZnO and Al in Si, a cutoff of 620 eV with finer grids moved the meta-GGAs' change of gap, Fermi level and mass by at most 1%. For Al in 54 atoms of Si, a finer k-mesh moved HSE06's by 3%, 1% and under 1%. The array's shape matters. For 147 dopants in two shapes of cell, scaled to one concentration, r²SCAN's change of gap differed by a median of 0.012 eV (28% of it), and for one in ten by over 0.04 eV, or more than its own size. Between two shapes of cell, for 120 donors and acceptors in r²SCAN, the dopant's effect on the Fermi level differed by a median of 0.006 eV (2% of its depth), and for one in ten by over 0.04 eV (9%). Its effect on the mass differed by under 4% of the mass for nine in ten.", "HSE06, a screened hybrid": {"k_mesh": "2×2×2, shifted off Γ", "spin": "It was run without spin.", "outcome": "Each dopant gives 1 free electron to the host's conduction band, or 1.7×10²¹ cm⁻³.", "undoped_gap_eV": 2.827, "gap_change_eV": -0.344, "conduction_edge": {"shift_eV": -0.41, "weight_kept_percent": 97, "on_the_dopant_percent": 7.4}, "valence_edge": {"shift_eV": -0.066, "weight_kept_percent": 99, "on_the_dopant_percent": 0.0}, "free_electrons": {"with_the_dopant": {"fermi_level_above_the_conduction_edge_eV": 1.637, "fermi_level_above_the_valence_edge_eV": 4.12, "absorption_edge's_rise_eV": 1.526, "optical_mass_in_electron_masses": 0.416, "unscreened_plasma_energy_eV": 2.39}, "undoped_in_a_uniform_background": {"gap_change_eV": -0.156, "fermi_level_above_the_conduction_edge_eV": 1.672, "absorption_edge's_rise_eV": 1.749, "optical_mass_in_electron_masses": 0.418, "unscreened_plasma_energy_eV": 2.38}, "undoped_with_rigid_bands": {"fermi_level_above_the_conduction_edge_eV": 1.62, "absorption_edge's_rise_eV": 1.853, "optical_mass_in_electron_masses": 0.43, "optical_mass_by_axis": {"across c": 0.463, "along c": 0.376}, "unscreened_plasma_energy_eV": 2.35, "states_at_the_fermi_level_per_eV_cm3": 2.1e+21}}, "band_at_the_fermi_surface": {"slope_over_the_undoped_band's": 1.03, "with_only_the_seven_nearest_put_down_to_the_array": 1.01, "with_the_array's_own_slowing": 0.96, "weight_kept_percent": 91, "on_the_dopant_percent": 11.0, "mostly_in_its_shell": "s", "on_the_replaced_atom_when_undoped_percent": 3.3}, "scattering_potential_for_electrons_eV_ang3": 100.0}, "r²SCAN, a meta-GGA": {"k_mesh": "5×5×5, through Γ", "spin": "It was run without spin.", "outcome": "Each dopant gives 1 free electron to the host's conduction band, or 1.7×10²¹ cm⁻³.", "undoped_gap_eV": 1.787, "gap_change_eV": -0.197, "conduction_edge": {"shift_eV": -0.261, "weight_kept_percent": 97, "on_the_dopant_percent": 7.4}, "valence_edge": {"shift_eV": -0.065, "weight_kept_percent": 99, "on_the_dopant_percent": 0.0}, "free_electrons": {"with_the_dopant": {"fermi_level_above_the_conduction_edge_eV": 1.554, "fermi_level_above_the_valence_edge_eV": 3.145, "absorption_edge's_rise_eV": 1.593, "optical_mass_in_electron_masses": 0.452, "unscreened_plasma_energy_eV": 2.29}, "undoped_in_a_uniform_background": {"gap_change_eV": -0.012, "fermi_level_above_the_conduction_edge_eV": 1.587, "absorption_edge's_rise_eV": 1.812, "optical_mass_in_electron_masses": 0.453, "unscreened_plasma_energy_eV": 2.29}, "undoped_with_rigid_bands": {"fermi_level_above_the_conduction_edge_eV": 1.58, "absorption_edge's_rise_eV": 1.816, "optical_mass_in_electron_masses": 0.454, "optical_mass_by_axis": {"across c": 0.488, "along c": 0.398}, "unscreened_plasma_energy_eV": 2.29, "states_at_the_fermi_level_per_eV_cm3": 2.3e+21}, "rigid_bands'_change_with_spin_orbit_coupling": {"fermi_level's_depth_eV": -0.001, "optical_mass_percent": 0}}, "band_at_the_fermi_surface": {"slope_over_the_undoped_band's": 1.0, "with_only_the_seven_nearest_put_down_to_the_array": 0.98, "with_the_array's_own_slowing": 0.93, "weight_kept_percent": 91, "on_the_dopant_percent": 11.0, "mostly_in_its_shell": "s", "on_the_replaced_atom_when_undoped_percent": 3.2}, "scattering_potential_for_electrons_eV_ang3": 92.0}, "TASK, a meta-GGA made for band gaps": {"k_mesh": "5×5×5, through Γ", "spin": "It was run without spin.", "outcome": "Each dopant gives 1 free electron to the host's conduction band, or 1.7×10²¹ cm⁻³.", "undoped_gap_eV": 2.658, "gap_change_eV": -0.253, "conduction_edge": {"shift_eV": -0.319, "weight_kept_percent": 96, "on_the_dopant_percent": 8.8}, "valence_edge": {"shift_eV": -0.065, "weight_kept_percent": 99, "on_the_dopant_percent": 0.0}, "free_electrons": {"with_the_dopant": {"fermi_level_above_the_conduction_edge_eV": 1.445, "fermi_level_above_the_valence_edge_eV": 3.849, "absorption_edge's_rise_eV": 1.433, "optical_mass_in_electron_masses": 0.454, "unscreened_plasma_energy_eV": 2.29}, "undoped_in_a_uniform_background": {"gap_change_eV": -0.03, "fermi_level_above_the_conduction_edge_eV": 1.505, "absorption_edge's_rise_eV": 1.716, "optical_mass_in_electron_masses": 0.456, "unscreened_plasma_energy_eV": 2.28}, "undoped_with_rigid_bands": {"fermi_level_above_the_conduction_edge_eV": 1.494, "absorption_edge's_rise_eV": 1.735, "optical_mass_in_electron_masses": 0.458, "optical_mass_by_axis": {"across c": 0.49, "along c": 0.406}, "unscreened_plasma_energy_eV": 2.28, "states_at_the_fermi_level_per_eV_cm3": 2.3e+21}}, "band_at_the_fermi_surface": {"slope_over_the_undoped_band's": 1.01, "with_only_the_seven_nearest_put_down_to_the_array": 0.97, "with_the_array's_own_slowing": 0.89, "weight_kept_percent": 86, "on_the_dopant_percent": 14.0, "mostly_in_its_shell": "s", "on_the_replaced_atom_when_undoped_percent": 3.3}, "scattering_potential_for_electrons_eV_ang3": 120.0}, "LAK, a meta-GGA made for gaps and bonding": {"k_mesh": "5×5×5, through Γ", "spin": "It was run without spin.", "outcome": "Each dopant gives 1 free electron to the host's conduction band, or 1.7×10²¹ cm⁻³.", "undoped_gap_eV": 2.191, "gap_change_eV": -0.202, "conduction_edge": {"shift_eV": -0.266, "weight_kept_percent": 97, "on_the_dopant_percent": 7.8}, "valence_edge": {"shift_eV": -0.064, "weight_kept_percent": 98, "on_the_dopant_percent": 0.0}, "free_electrons": {"with_the_dopant": {"fermi_level_above_the_conduction_edge_eV": 1.505, "fermi_level_above_the_valence_edge_eV": 3.495, "absorption_edge's_rise_eV": 1.54, "optical_mass_in_electron_masses": 0.451, "unscreened_plasma_energy_eV": 2.3}, "undoped_in_a_uniform_background": {"gap_change_eV": -0.004, "fermi_level_above_the_conduction_edge_eV": 1.542, "absorption_edge's_rise_eV": 1.775, "optical_mass_in_electron_masses": 0.453, "unscreened_plasma_energy_eV": 2.29}, "undoped_with_rigid_bands": {"fermi_level_above_the_conduction_edge_eV": 1.537, "absorption_edge's_rise_eV": 1.774, "optical_mass_in_electron_masses": 0.454, "optical_mass_by_axis": {"across c": 0.489, "along c": 0.397}, "unscreened_plasma_energy_eV": 2.29, "states_at_the_fermi_level_per_eV_cm3": 2.3e+21}}, "band_at_the_fermi_surface": {"slope_over_the_undoped_band's": 1.01, "with_only_the_seven_nearest_put_down_to_the_array": 0.98, "with_the_array's_own_slowing": 0.92, "weight_kept_percent": 90, "on_the_dopant_percent": 12.0, "mostly_in_its_shell": "s", "on_the_replaced_atom_when_undoped_percent": 3.4}, "scattering_potential_for_electrons_eV_ang3": 98.0}, "agreement": "The methods agree on the number of free carriers. At the undoped lattice the gap narrows in HSE06, r²SCAN, TASK and LAK. Against the rigid bands', the optical mass changes by no more than 8% in HSE06, r²SCAN, TASK and LAK."}, "run_times": ["PBEsol relaxation of a doped cell in VASP, 6 runs (72 atoms): 253 to 942 s each on 8 vCPUs (AMD EPYC, Intel Xeon).", "r²SCAN relaxation of a doped cell in VASP, 3 runs (72 atoms): 895 to 2,703 s each on 32 vCPUs (AMD EPYC).", "r²SCAN relaxation of a doped cell in VASP (48 atoms): 796 s on 16 vCPUs (AMD EPYC).", "r²SCAN bands of the doped cell in VASP (48 atoms): 869 s on 32 vCPUs (AMD EPYC).", "r²SCAN stress of the doped cell in VASP (48 atoms): 591 s on 32 vCPUs (Intel Xeon).", "r²SCAN stress of the undoped cell in VASP (48 atoms): 475 s on 32 vCPUs (AMD EPYC).", "r²SCAN bands of the undoped cell in VASP (48 atoms): 468 s on 32 vCPUs (AMD EPYC).", "r²SCAN bands of the undoped cell with carriers in a uniform background in VASP (48 atoms): 519 s on 32 vCPUs (AMD EPYC).", "TASK bands of the doped cell in VASP (48 atoms): 537 s on 32 vCPUs (AMD EPYC).", "TASK bands of the undoped cell in VASP (48 atoms): 448 s on 32 vCPUs (AMD EPYC).", "TASK bands of the undoped cell with carriers in a uniform background in VASP (48 atoms): 723 s on 32 vCPUs (AMD EPYC).", "LAK bands of the doped cell in VASP (48 atoms): 717 s on 32 vCPUs (AMD EPYC).", "LAK bands of the undoped cell in VASP (48 atoms): 436 s on 32 vCPUs (AMD EPYC).", "LAK bands of the undoped cell with carriers in a uniform background in VASP (48 atoms): 501 s on 32 vCPUs (AMD EPYC).", "HSE06 bands of the doped cell in VASP (48 atoms): 1,857 s on 32 vCPUs (Intel Xeon).", "HSE06 bands of the undoped cell in VASP (48 atoms): 1,456 s on 32 vCPUs (Intel Xeon).", "HSE06 bands of the undoped cell with carriers in a uniform background in VASP (48 atoms): 2,995 s on 32 vCPUs (AMD EPYC)."]}